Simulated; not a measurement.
{"material": "amorphous Al₂O₃", "defect": "B in place of Al", "method": "These results are calculated by density functional theory, in the hybrid HSE06 unless a key names another functional. The film is modelled by 6 periodic cells, with no surface, which were chosen from 8 for a low energy and a wide gap. First the learned potential PET-MAD-S 1.6 quenched them from the melt at about 60 K/ps, with springs to keep hot anions from pairing. r²SCAN then aged each by keeping whichever of over 100 local disturbances lowered it, and r²SCAN+rVV10 relaxed it to zero stress. Plain r²SCAN then relaxed its atoms once more. Each site is a random Al atom of a cell. The film only relaxes about the defect, and isn't melted or annealed with it, so an impurity that was there during growth may be bonded otherwise. Our plane-wave PAW DFT code relaxed each charge at fixed volume and spin, first in r²SCAN (500 eV) from distorted starts and from the neighbouring charges' structures, and then in HSE06 (450 eV) from the best of those, at the k-point (¼, ¼, ¼), with Γ too for the band edges. Spin–orbit coupling and zero-point motion are left out. Charged cells have Kumagai and Oba's correction, and vertical levels that of Gake et al., both in our own code, with the film's dielectric constants from perturbation theory in r²SCAN, at Γ in one to three of its cells.", "known_error": "In our tests, mostly on vacancies, H and main-group guests in oxides and nitrides, a site's thermodynamic level in HSE06 moved by 0.05 eV in VASP at the same structures (root mean square), by 0.2 in a cell four times as large, and by 0.2 with 60% more starts, which moved a mean of six sites by 0.1. Most hardly moved, and a few by 1 eV or more. Those starts moved HSE06's vertical levels by 0.4 eV, and formation energies in both HSE06 and r²SCAN by 0.2, apart from two sites in Si₃N₄. Where we compared them, HSE06's gaps of such cells lay from about 1.5 eV under measured ones (SiO₂ and AlN) to about 1 over (Nb₂O₅), so whether a level near an edge is in a real film's gap isn't settled.", "check_against_measurements": "In HSE06, eleven vertical levels in amorphous oxides were 0.9 eV from measured absorption, photoemission and detrapping energies (root mean square), which misses our bar of 0.6, though an absorption also has the attraction that these leave out. The error in a change was 1.2 eV, against 2.1 for predicting none. HSE06's thermodynamic levels in two silicate glasses failed against redox potentials in melts: under 80% of pairs were in order, and changes were worse than predicting none. A melt compensates each charge and these cells don't, and the errors follow the defect's charge, by about 1 eV for each unit.", "definitions": "A level is the Fermi level at which two relaxed charges are equal in energy, whatever barrier lies between them. A vertical level keeps the atoms of its first charge, and has no attraction between electron and hole. Each method's edges are its own highest filled and lowest empty levels of the same cell with nothing added. They can be tail states, and they and the film's own traps can lie on the miscoordinated atoms that a fast quench leaves. U is the level at which a charge gains an electron less that at which it loses one. It is given only at sites where every carrier is on or beside the defect, and the spin on the B changes in both steps with no bond between anions made or broken, so its mean needn't be the difference of the mean levels. A carrier counts as spread if under about half of it lies in a sphere of 15 atoms' volume. So small a cell can't hold a shallow, hydrogen-like state. A state with no unpaired electron is spin-restricted. Each method has its own state of each charge, which is the lowest that it found, except that one with a spread carrier has to be 0.7 eV lower to count, and one with a carrier trapped elsewhere 0.5 eV. Charges that weren't tried can be lower, as the film itself can trap further carriers. A bond is any contact within 0.45 Å of the covalent radii's sum that no third atom bridges at over 80°. Formation energies have the Fermi level at the method's own valence edge, and exchange atoms with α-rhombohedral B and fcc Al. They leave out what the glass itself gained, where undoing the defect shows a gain. If the B held all the change, its formal valence would be the charge plus 3. An atom's spin or share is that in its Voronoi cell.", "charges_tried": ["+1", "0", "−1"], "site": "3 of 6", "place_angstrom": [7.13, 4.72, 5.48], "bonds_of_the_Al_that_was_there_in_r2scan": "O at 1.71, O at 1.75, O at 1.79, O at 1.79 Å", "the_host_cells_atoms_by_number_of_bonds_in_r2scan": {"Al": {"4": 24, "5": 19, "6": 1}, "O": {"2": 4, "3": 59, "4": 3}}, "structure_before_relaxing_made_from_the_r2scan_host": {"lattice_angstrom": [[10.36, -0.039, 0.271], [-0.034, 10.699, -0.003], [0.277, 0.0, 10.578]], "positions_angstrom": {"Al1": [6.64, 3.49, 2.89], "Al2": [4.87, 0.6, 7.61], "Al3": [2.27, 4.06, 1.76], "Al4": [3.29, 3.56, 9.6], "Al5": [0.26, 8.84, 6.88], "Al6": [3.86, 2.22, 3.16], "Al7": [3.17, 7.87, 3.93], "Al8": [5.97, -0.2, 2.23], "Al9": [10.06, 8.43, 10.14], "Al10": [8.07, 2.17, 9.55], "Al11": [4.71, -0.04, 4.65], "Al12": [8.14, 10.13, 8.16], "Al13": [0.46, 6.26, 5.13], "Al14": [3.46, 5.35, 4.43], "Al15": [5.37, 5.02, 0.51], "Al16": [1.55, 4.8, 7.58], "Al17": [10.1, 0.79, 10.67], "Al18": [1.89, 7.46, 0.78], "Al19": [8.29, 7.27, 4.02], "Al20": [7.85, 9.95, 4.78], "Al21": [5.95, 6.98, 3.01], "Al22": [2.87, 0.37, 9.79], "Al23": [0.23, 5.87, 2.11], "Al24": [1.54, 1.74, 7.71], "Al25": [4.91, 2.13, 0.48], "Al26": [2.73, 7.64, 8.69], "Al27": [7.89, 6.03, 0.9], "Al28": [6.01, 8.45, 6.64], "Al29": [8.56, 1.35, 2.71], "Al30": [9.77, 3.57, 4.16], "Al31": [2.48, 9.98, 6.29], "Al32": [5.62, 10.11, 9.77], "Al33": [0.95, 1.42, 2.79], "Al34": [4.57, 7.96, 0.97], "Al35": [2.71, 10.08, 2.18], "Al36": [9.54, 3.67, 7.27], "Al37": [4.51, 5.61, 7.4], "Al38": [10.14, 9.27, 2.44], "Al39": [4.81, 3.06, 5.75], "Al40": [7.15, 7.49, 9.43], "Al41": [9.93, 0.85, 5.75], "Al42": [10.46, 4.06, 10.46], "Al43": [6.22, 3.58, 8.28], "O44": [9.73, 6.1, 3.99], "O45": [8.01, 3.18, 8.09], "O46": [0.76, 10.31, 5.93], "O47": [9.71, 9.16, 8.56], "O48": [5.12, 10.07, 6.33], "O49": [7.03, 6.0, 4.34], "O50": [5.39, 2.39, 2.24], "O51": [5.5, 8.72, 2.36], "O52": [8.98, 8.91, 3.73], "O53": [2.1, 6.56, 4.51], "O54": [1.24, 0.91, 9.28], "O55": [1.8, 3.81, 10.6], "O56": [6.08, 3.57, 4.6], "O57": [1.96, 5.85, 1.54], "O58": [8.75, 4.0, 5.64], "O59": [3.99, 3.88, 0.65], "O60": [2.33, 10.07, 0.54], "O61": [8.89, 0.64, 4.27], "O62": [9.52, 5.29, 1.0], "O63": [4.83, 7.33, 7.3], "O64": [8.72, 0.54, 9.47], "O65": [9.81, 9.76, 0.74], "O66": [3.24, 9.4, 4.8], "O67": [7.5, 0.5, 1.72], "O68": [6.82, 5.84, 10.0], "O69": [4.52, 6.76, 4.11], "O70": [0.61, 4.18, 2.72], "O71": [6.48, 0.24, 8.48], "O72": [6.27, 4.9, 6.99], "O73": [6.35, -0.06, 4.04], "O74": [3.4, 4.04, 3.31], "O75": [10.36, 2.04, 7.15], "O76": [5.26, 6.37, 12.15], "O77": [8.5, 10.51, 6.46], "O78": [2.94, 0.8, 7.09], "O79": [3.82, 1.87, 9.85], "O80": [7.62, 7.09, 2.31], "O81": [2.41, 2.12, 2.14], "O82": [4.13, 1.72, 4.85], "O83": [1.13, 10.33, 2.92], "O84": [2.72, 6.01, 7.96], "O85": [10.08, 7.45, 6.29], "O86": [6.79, 4.61, 1.56], "O87": [3.88, 4.59, 5.97], "O88": [6.04, 8.53, 10.32], "O89": [5.19, 0.34, 0.63], "O90": [4.09, 0.24, 2.92], "O91": [7.08, 8.35, 5.21], "O92": [0.41, 2.14, 4.32], "O93": [2.04, 8.68, 7.39], "O94": [2.98, 8.29, 2.2], "O95": [10.09, 1.34, 1.84], "O96": [8.33, 3.04, 3.17], "O97": [6.45, 2.78, 9.97], "O98": [4.09, 10.17, 8.88], "O99": [7.21, 8.49, 7.98], "O100": [10.36, 4.52, 8.72], "O101": [8.67, 7.4, 10.3], "O102": [3.35, 7.56, -0.3], "O103": [0.7, 4.76, 6.04], "O104": [5.34, 2.32, 7.24], "O105": [2.33, 3.29, 8.04], "O106": [1.25, 7.65, 9.76], "O107": [4.68, 4.48, 8.83], "O108": [9.48, 2.62, 10.47], "O109": [10.73, 7.66, 2.03], "B110": [7.13, 4.72, 5.48]}}, "gap_in_hse06_ev": 5.53, "gap_in_r2scan_ev": 4.41, "levels": [{"charges": "+1/0", "above_valence_edge_in_hse06_ev": 0.95, "below_conduction_edge_in_hse06_ev": 4.58, "above_valence_edge_in_r2scan_ev": 0.14, "notes_on_hse06": ["Here the spin changes on the atoms beside the B, and hardly on the B itself."]}, {"charges": "0/−1", "above_valence_edge_in_hse06_ev": 6.22, "below_conduction_edge_in_hse06_ev": -0.69, "above_valence_edge_in_r2scan_ev": 5.23, "notes_on_hse06": ["Here it lies above the conduction edge, so charge −1 is at best metastable."]}], "vertical_levels": [{"from_charge": "+1", "to_charge": "0", "above_valence_edge_in_hse06_ev": 2.76, "below_conduction_edge_in_hse06_ev": 2.76}, {"from_charge": "−1", "to_charge": "0", "above_valence_edge_in_hse06_ev": 3.83, "below_conduction_edge_in_hse06_ev": 1.7}], "states_in_hse06": [{"charge": "+1", "unpaired_electrons": 1, "carriers": "on or beside the defect", "lowest_of_the_charges_tried_at_fermi_levels": "below 0.95 eV", "formation_energy_in_r2scan_ev": 1.48, "correction_included_in_hse06_ev": 0.11, "bonds_of_the_added_B": "O at 1.43, O at 1.45, O at 1.50, O at 1.51 Å", "atoms_with_most_spin": [{"atom": "O49", "spin": 0.78, "from_the_added_atom_angstrom": 1.4, "bonds": "B at 1.45, Al at 1.89 Å"}, {"atom": "O58", "spin": 0.16, "from_the_added_atom_angstrom": 1.5, "bonds": "B at 1.51, Al at 1.88, Al at 1.94 Å"}], "other_minima": [{"uncorrected_energy_over_this_in_hse06_ev": 0.79, "unpaired_electrons": 1}], "unpaired_electrons_tried_in_either_method": [1], "starts": {"HSE06": 3, "r²SCAN": 12}, "largest_force_ev_per_angstrom": 0.018, "relaxed_positions_of_atoms_that_moved_over_0.15_angstrom": {"Al1": [6.74, 3.59, 2.79], "Al5": [-0.11, 8.98, 6.68], "Al9": [9.89, 8.35, 10.19], "Al15": [5.42, 5.09, 0.38], "Al19": [8.48, 7.27, 4.43], "Al21": [5.9, 7.27, 2.87], "Al26": [2.42, 7.62, 8.71], "Al27": [8.0, 6.05, 1.22], "Al34": [4.47, 8.03, 0.84], "Al37": [4.3, 5.6, 7.38], "Al39": [5.12, 3.23, 5.81], "Al40": [7.01, 7.39, 9.41], "O44": [9.81, 5.83, 4.03], "O47": [9.58, 8.97, 8.57], "O49": [7.73, 5.86, 5.43], "O51": [5.52, 8.84, 2.18], "O56": [6.34, 3.96, 4.5], "O58": [8.59, 3.86, 5.65], "O61": [8.77, 0.7, 4.36], "O63": [4.84, 7.2, 7.09], "O68": [6.54, 5.74, 9.58], "O70": [0.71, 4.08, 2.64], "O72": [6.35, 4.43, 6.7], "O76": [5.39, 6.5, 12.0], "O77": [8.65, 10.22, 6.48], "O80": [7.58, 6.78, 2.83], "O82": [4.43, 1.87, 4.85], "O85": [9.92, 7.57, 5.89], "O86": [6.85, 4.67, 1.41], "O88": [5.93, 8.55, 10.21], "O93": [1.81, 8.61, 7.35], "O101": [8.43, 7.35, 10.54], "O102": [3.2, 7.61, -0.36], "O103": [0.56, 4.81, 6.11], "O106": [1.06, 7.55, 9.86], "O107": [4.6, 4.38, 8.62], "O109": [10.75, 7.64, 2.18], "B110": [7.23, 4.51, 5.58]}}, {"charge": "0", "unpaired_electrons": 0, "lowest_of_the_charges_tried_at_fermi_levels": "above 0.95 eV", "formation_energy_in_r2scan_ev": 1.62, "bonds_of_the_added_B": "O at 1.30, O at 1.40, O at 1.43 Å", "other_minima": [{"uncorrected_energy_over_this_in_hse06_ev": 0.08, "unpaired_electrons": 0}], "unpaired_electrons_tried_in_either_method": [0], "starts": {"HSE06": 2, "r²SCAN": 9}, "largest_force_ev_per_angstrom": 0.017, "relaxed_positions_of_atoms_that_moved_over_0.15_angstrom": {"Al1": [6.62, 3.64, 2.78], "Al5": [-0.05, 8.95, 6.72], "Al8": [5.96, -0.03, 2.22], "Al9": [9.9, 8.37, 10.22], "Al14": [4.16, 5.17, 4.29], "Al15": [5.42, 5.13, 0.37], "Al19": [8.46, 7.25, 4.55], "Al21": [5.97, 7.34, 2.9], "Al26": [2.45, 7.63, 8.75], "Al27": [8.0, 6.06, 1.24], "Al30": [9.75, 3.75, 4.16], "Al34": [4.49, 8.05, 0.88], "Al37": [4.28, 5.62, 7.39], "Al39": [5.16, 3.24, 5.78], "O44": [9.85, 5.77, 4.07], "O47": [9.6, 8.98, 8.59], "O49": [7.65, 5.99, 5.51], "O51": [5.57, 8.89, 2.18], "O56": [5.74, 4.15, 4.21], "O58": [8.67, 3.86, 5.75], "O59": [4.05, 3.99, 0.54], "O63": [4.85, 7.21, 7.13], "O67": [7.49, 0.65, 1.72], "O68": [6.55, 5.77, 9.56], "O69": [4.7, 6.85, 4.03], "O70": [0.63, 4.02, 2.57], "O72": [6.47, 4.33, 6.65], "O76": [5.44, 6.53, 12.02], "O77": [8.65, 10.27, 6.49], "O80": [7.63, 6.78, 2.84], "O82": [4.42, 1.86, 4.85], "O85": [9.93, 7.55, 5.95], "O86": [6.86, 4.67, 1.37], "O88": [5.94, 8.55, 10.21], "O93": [1.84, 8.61, 7.37], "O101": [8.44, 7.37, 10.55], "O103": [0.58, 4.81, 6.17], "O106": [1.08, 7.59, 9.89], "O107": [4.65, 4.37, 8.6], "O109": [10.75, 7.64, 2.21], "B110": [7.57, 4.76, 5.92]}}, {"charge": "−1", "unpaired_electrons": 1, "carriers": "on or beside the defect", "formation_energy_in_r2scan_ev": 6.85, "correction_included_in_hse06_ev": 0.32, "bonds_of_the_added_B": "O at 1.34, O at 1.46, O at 1.52 Å", "atoms_with_most_spin": [{"atom": "B110", "spin": 0.41}, {"atom": "Al36", "spin": 0.2, "from_the_added_atom_angstrom": 2.3, "bonds": "O at 1.79, O at 1.85, O at 1.91, O at 1.95, O at 2.08 Å"}], "unpaired_electrons_tried_in_either_method": [1], "starts": {"HSE06": 1, "r²SCAN": 16}, "largest_force_ev_per_angstrom": 0.035, "relaxed_positions_of_atoms_that_moved_over_0.15_angstrom": {"Al1": [6.64, 3.64, 2.78], "Al5": [-0.14, 9.01, 6.66], "Al8": [5.96, -0.04, 2.22], "Al9": [9.91, 8.36, 10.19], "Al14": [4.19, 5.16, 4.29], "Al15": [5.41, 5.12, 0.38], "Al19": [8.46, 7.22, 4.54], "Al21": [5.98, 7.33, 2.9], "Al23": [0.34, 5.8, 2.18], "Al26": [2.46, 7.62, 8.73], "Al27": [8.01, 6.06, 1.22], "Al30": [9.74, 3.73, 4.15], "Al36": [9.42, 3.75, 7.34], "Al37": [4.31, 5.59, 7.39], "Al39": [5.23, 3.26, 5.78], "O44": [9.86, 5.78, 4.05], "O45": [8.04, 2.98, 8.19], "O47": [9.6, 8.98, 8.58], "O49": [7.65, 5.98, 5.45], "O51": [5.57, 8.87, 2.18], "O56": [5.73, 4.14, 4.18], "O58": [8.68, 3.75, 5.65], "O61": [8.79, 0.72, 4.38], "O63": [4.86, 7.2, 7.15], "O68": [6.54, 5.78, 9.59], "O69": [4.7, 6.85, 4.04], "O70": [0.63, 4.02, 2.57], "O72": [6.48, 4.33, 6.68], "O76": [5.43, 6.51, 12.04], "O77": [8.66, 10.24, 6.51], "O80": [7.63, 6.8, 2.81], "O82": [4.45, 1.86, 4.85], "O85": [9.92, 7.59, 5.91], "O86": [6.86, 4.67, 1.37], "O93": [1.86, 8.62, 7.38], "O101": [8.46, 7.36, 10.53], "O103": [0.6, 4.85, 6.17], "O106": [1.1, 7.58, 9.88], "O107": [4.66, 4.36, 8.62], "O109": [10.76, 7.64, 2.19], "B110": [7.74, 4.83, 6.14]}}]}